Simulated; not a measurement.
{"material": "amorphous SiO₂/largely crystalline HfO₂ with an oxide layer of 50% La and 50% Sc", "family": "dipole layers between amorphous silica and largely crystalline hafnia", "design": {"dopant": "La", "codopant": "Sc", "share": 50}, "added_cations_1e14_per_cm2": {"La": 3.63, "Sc": 3.63}, "method": "Learned potentials made this structure. NEP89 quenched the two films, and PET-MAD relaxed them, and then, with every mass set to 25 u, melted the middle of the stack at 5000 K, held it at 3200 K for 4.5 ps, cooled it to 1400 K in 9 ps and then to 100 K, and relaxed it. r²SCAN in our DFT code at 500 eV (PAW, Γ point, dipole correction) then relaxed it for up to 12 steps, towards 0.12 eV/Å. Atoms tagged 0 stayed where the potentials put them, and those tagged 2 moved as one body. The undoped stacks' and crystalline oxides' values were calculated beforehand in our DFT code, with the same PAW files. A threshold shift is the vacuum step of a blank, which is the same stack with a layer of HfO₂, less this stack's.", "check_against_measurements": {"summary": "This method missed its check against measured shifts twice. At first, against the stack with no layer, only three of La, Al, Y, Mg and Sc had the right sign, where four were asked. The blank was brought in after that, and Ti, Ta, Sr and three lanthanides were tried, the last with Y standing in for them in the melt. Differences between layers were then 0.32 V off (root mean square), where 0.25 was allowed and predicting no change gives 0.44. Against the blank, ten of the 11 shifts were too negative, and two of the three measured as positive weren't reproduced. The most negative shift was about twice the largest reported for it, and for the four new elements with negative measured shifts, differences were no better than predicting none. So the check supports a large change's direction, and not its size. Most measured doses are unknown, and two values are inferred from abstracts. The other elements, and the gap, thickness and energy, are unchecked.", "properties": {"threshold shift": {"bar": "missed, with differences between layers 0.32 V off, where 0.25 was allowed and predicting no change gives 0.44, and two of three measured positive shifts not reproduced", "least_change_taken_as_resolved": "0.75 V"}}}, "limits": "There is no silicon channel, gate metal or fixed charge, and the layer was put at the interface by hand. The potentials have no explicit long-range electrostatics. PET-MAD's energies favour large dipoles more than r²SCAN's do, so it probably exaggerates differences between layers. The slab's free faces can set its gap. The melt's height is fixed by an assumed volume for each oxide, which the added thickness mostly repeats.", "zero_of_the_shifts": "The blank only adds HfO₂ to HfO₂, which should shift nothing, yet its vacuum step lies 0.26 ± 0.05 V from that of the stack with no layer, for an unknown cause. So the zero of these shifts is unsure by about that much, and those from the blank were mostly more negative than the measured ones.", "cells": 128, "threshold_shift_V": {"mean": -0.437, "standard_error": 0.065}, "added_thickness_angstrom": {"mean": 2.522, "standard_error": 0.023}, "slab_gap_r2SCAN_plus_HSE06_opening_eV": {"mean": 5.164, "standard_error": 0.103}, "energy_per_cation_from_crystalline_oxide_eV": {"mean": -0.133, "standard_error": 0.031}, "single_cells_shifts_V": [0.76, -1.23, -1.82, -0.66, -1.42, 0.69, -0.81, -0.85, -1.19, -0.29, -1.3, -0.37, -1.01, -0.37, 0.34, 0.15, -1.07, -0.88, 1.09, 0.67, -0.19, -0.75, 0.71, -0.95, 0.79, -0.65, -0.87, -1.36, 0.09, 0.68, 0.4, -0.53, -0.58, -2.53, -0.15, -0.99, -0.16, -0.09, -0.08, -0.6, -0.08, -0.99, -0.98, -0.11, -0.81, 0.15, -0.92, 0.71, 0.26, -0.93, 0.2, -1.47, -0.78, -0.33, -0.02, 0.91, -0.97, -0.14, 0.24, -2.54, 0.47, -0.08, 0.14, -1.19, -0.53, -0.77, -0.3, 0.2, -0.03, 0.36, -1.06, -0.0, 1.07, -0.4, 0.67, -0.96, -0.31, -0.98, -1.14, -1.15, -1.35, -1.32, -1.13, -0.48, -1.79, -0.48, -0.76, 0.26, -0.93, -0.8, -0.4, -0.27, 0.96, -0.15, -1.08, -1.06, -0.63, -0.05, -0.62, -1.66, -1.19, -0.76, 0.52, -0.32, 0.54, -0.82, -1.37, -0.63, 0.64, -0.58, 0.65, -1.44, 0.17, -0.18, -0.65, -0.64, -0.41, -0.89, -0.04, 0.45, -0.53, 0.59, -0.47, -0.42, -1.19, -1.76, 0.24, 0.35], "report": "Means over 128 cells, each ± its standard error. Of its oxygens, 47% also bind Si and 57% Hf. Its depths have a standard deviation of 2.1 Å.\nSc: effective coordination number 4.8, with Sc–O bonds of 2.07 Å. Of its oxygens, 40% also bind Si and 61% Hf. Its depths have a standard deviation of 2.0 Å.\nAgainst the stack with no layer, Si–O–Si bridges change by −2.7 ± 0.2 a cell, and oxygens on just one Si by +5.5 ± 0.4. Against the blank, whose HfO₂ itself opens about two bridges, they change by −0.7 ± 0.2 and +1.4 ± 0.4.\nThickness added to the stack with no layer: +2.52 ± 0.02 Å. The melt was held 2.59 Å taller, by an assumed 35.8 Å³ for each added cation with its oxygen, so this thickness mostly repeats an input.\nGap of the whole slab: 5.16 ± 0.10 eV, against 5.09 in the blank. It is r²SCAN's mean of 4.01 eV, plus the 1.15 eV that HSE06 adds in 4 of the cells.\nIn r²SCAN the highest filled state lies 94% on O, with 30% in the two unmelted outer layers. In r²SCAN the lowest empty state lies 38% on O, 34% on Hf, 14% on La, 11% on Sc, with 44% in the two unmelted outer layers. A state's shares are as our DFT code divides it among the atoms, and another division would give other shares.\nEnergy to take in a cation from La₂O₃ (space group 164, relaxed in r²SCAN in VASP) and Sc₂O₃ (space group 206, relaxed in r²SCAN in VASP): −0.13 ± 0.03 eV. It includes what the fast quench leaves in the glass.\nr²SCAN's root mean square force on the melted atoms was 0.16 eV/Å before it relaxed them. The largest force left in a cell has a median of 0.10 eV/Å, and is at most 1.14.", "run_times": ["melt and quench of 2 cells with the learned potential PET-MAD, 64 runs (164 atoms): 2,180 to 5,998 s each on 4 vCPUs (AMD EPYC, Intel Xeon).", "r²SCAN relaxation in our DFT code, 128 runs (164 atoms): 141 to 934 s each on 16 vCPUs (AMD EPYC, Intel Xeon).", "HSE06 single point in our DFT code, 4 runs (164 atoms): 595 to 769 s each on 16 vCPUs (AMD EPYC, Intel Xeon)."]}